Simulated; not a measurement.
{"formula": "Zr5Ga6", "space_group": "Cmmm", "property": "relaxed structure and formation energy", "method": {"name": "r²SCAN", "program": "dft", "known_error": "On alloys and other crystals with few anions or none in our tests, it missed measured formation enthalpies by 0.05 eV per atom and volumes by 1.5% on average. Its competing phases and elements may have used one too. Put on one zero, their energies agreed within 0.13 meV per atom in nine of ten, but about one magnetic run in fifty ended in another state."}, "notes": ["A learned potential took the relaxation's first steps, and DFT finished it. No distortion of lower symmetry was looked for, except any that an order of spins or orbitals brings, so the crystal may be unstable against one.", "The hull is built from a list of measured and predicted phases of these elements, in the same method. Most of those were relaxed by a learned potential and then loosely by DFT, which in a few left the potential's cell as it was.", "In our tests the cohesive energies of 22 transition metals missed by 0.4 eV per atom on average, and a compound carries its elements' errors in proportion.", "The states at the Fermi level are averaged over about 0.1 eV.", "A label such as Zr1 counts that element's sites, in the structure's order.", "The formation energy is relative to ω-Zr (lower in r²SCAN than its usual form) and α-Ga.", "Our list of phases has no other structure of this formula, so none was compared."], "structure": {"cell": {"a": 3.87, "b": 27.686, "c": 3.876}, "sites": [["Zr", "2a", 0, 0, 0], ["Zr", "4i", 0, 0.3812, 0], ["Zr", "4j", 0, 0.1964, 0.5], ["Ga", "4i", 0, 0.2794, 0], ["Ga", "4j", 0, 0.0952, 0.5], ["Ga", "4j", 0, 0.4578, 0.5]], "relaxed_in": "r²SCAN", "before_relaxation": {"source": "a calculated one from the Alexandria database", "space_group": "Cmmm", "cell": {"a": 3.911, "b": 27.893, "c": 3.868}, "sites": [["Zr", "2a", 0, 0, 0], ["Zr", "4i", 0, 0.3806, 0], ["Zr", "4j", 0, 0.1963, 0.5], ["Ga", "4i", 0, 0.2796, 0], ["Ga", "4j", 0, 0.0956, 0.5], ["Ga", "4j", 0, 0.4577, 0.5]]}}, "values": {"formation_energy_eV_per_atom": -0.685, "energy_above_hull_meV_per_atom": 22, "cohesive_energy_eV_per_atom": 4.82, "band_gap_eV": 0.0, "states_at_fermi_level_per_eV_per_atom": 0.51, "unenhanced_sommerfeld_coefficient_mJ_per_K2_per_mol_of_atoms": 1.2, "density_g_per_cm3": 6.99, "volume_Å3_per_atom": 18.88, "magnetic_order": "none", "dimensions_of_bonding": 3, "is_polar": false, "nearest_neighbours_Å": {"Ga–Ga": 2.34, "Zr–Ga": 2.8}, "neighbours": {"Zr1": "12 Ga (8 at 2.98 and 4 at 3.27 Å)", "Zr2": "7 Ga (5 at 2.82 and 2 at 2.87 Å) and 4 Zr at 3.48 Å", "Zr3": "7 Ga (1 at 2.80, 4 at 2.82 and 2 at 3.01 Å) and 6 Zr (4 at 3.48 and 2 at 3.54 Å)", "Ga1": "2 Ga at 2.53 Å (100° apart) and 7 Zr (5 at 2.82 and 2 at 3.01 Å)", "Ga2": "2 Ga at 2.43 Å (106° apart) and 7 Zr (1 at 2.80, 4 at 2.82 and 2 at 3.27 Å)", "Ga3": "3 Ga (1 at 2.34 and 2 at 2.43 Å) and 6 Zr (2 at 2.87 and 4 at 2.98 Å)"}, "lowest_mixture_of_other_formulas": [{"formula": "ZrGa", "space_group": "I4_1/amd", "share_of_atoms": 0.545, "formation_energy_eV_per_atom": -0.724, "structure_is_from": "the Materials Project"}, {"formula": "Zr2Ga3", "space_group": "Fdd2", "share_of_atoms": 0.455, "formation_energy_eV_per_atom": -0.686, "structure_is_from": "the Materials Project"}], "energy_above_that_mixture_meV_per_atom": 22}, "notes_on_the_results": {"notes": ["The relaxed crystal is itself among the listed phases, one from Alexandria.", "No lower state came from starting with parallel or opposed spins."]}, "run_times": {"relaxation_and_ground_state": ["The learned potential PET-MAD, first guess at the structure, which DFT may not use (11 atoms): 9 s on 4 vCPUs (Intel Xeon).", "r²SCAN single point, 11 runs: from 10 s (11 atoms, 42 k-points, spin-polarised) to 79 s (11 atoms, 243 k-points, spin-polarised, light settings) on 4 vCPUs, summing to 6.1 min.", "r²SCAN single point, 3 runs (spin-polarised, light settings): from 6 s (11 atoms, 243 k-points) to 26 s (22 atoms, 120 k-points) on 16 vCPUs, summing to 45 s.", "r²SCAN relaxation (11 atoms, 192 k-points, 6 steps): 36 s on 4 vCPUs (Intel Xeon Platinum 8375C).", "r²SCAN single point with band energies (11 atoms, 200 k-points, bands at 206 k-points): 52 s on 4 vCPUs (Intel Xeon Platinum 8259CL).", "Together these used 43 vCPU-minutes."]}}